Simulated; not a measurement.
{"formula": "SrPdZn6", "space_group": "P4/mmm", "property": "orbital make-up of the electronic states", "method": {"name": "r²SCAN, with Löwdin's projections of the states", "program": "our DFT code", "known_error": "In our tests on 61 crystals, our DFT code and VASP agreed within 0.05 eV on a centre and 1 point on a share nine times in ten, but another choice of orbitals often changes a share by 10 to 60% of itself, and typically moves a centre by 0.1 eV, or by 0.3 for an early metal's d and 0.7 for a metal's p."}, "notes": ["Our DFT code projects the states on free atoms' orbitals, made orthogonal by Löwdin's method, and our own script averages over energy, so counts and shares are approximate.", "A shell's centre is the mean energy of the middle 80% of its filled states, over all its element's atoms, and its marks are the means around their 10% and 90% points. Its count includes its share of the bonds, so a formally empty shell has one too.", "In our tests against measurement (in arXiv:1505.05245 and arXiv:2007.11150), r²SCAN put the d states of Zn and Cd 1.6 to 3.2 eV too high.", "Energies are from the Fermi level, and states are counted down to −12 eV, or −17 for Zn 3d. A shell may have gaps between its marks, so its centre is a mean and needn't be a level. Weight in a distant band can pull a mark far out, and the centre too.", "Densities of states are of both spins, and are converged to about 5%, except beside narrow peaks and in dips. Those at the Fermi level are averaged over about 0.1 eV, so beside a steep edge they take in its tail.", "The empty d shell of Sr is projected on for the shares, and not for the counts.", "The d shell of Sr is wide enough to take in part of the neighbours' states, so its weight at the Fermi level can be too high."], "caution": "Some of these results are doubtful; see the notes after them.", "values": {"filled_shells": {"Pd 4d": {"electrons_per_atom": 9.6, "centre_eV": -3.28, "lower_mark_eV": -5.2, "upper_mark_eV": -2.1}, "Zn 3d": {"electrons_per_atom": 10.0, "centre_eV": -7.39, "lower_mark_eV": -7.8, "upper_mark_eV": -6.9}}, "states_at_the_fermi_level_per_eV_per_atom": 0.46, "mean_states_per_eV_per_atom_in_ranges_from_the_fermi_level": {"−1.5 to 0 eV": 0.38, "−0.3 to 0 eV": 0.45, "0 to 0.3 eV": 0.43, "0 to 1.5 eV": 0.39}, "shares_at_the_fermi_level_percent": {"Sr 4d": 24, "Pd 4d": 4, "Zn 3d": 1, "the rest": 71}, "states_at_the_fermi_level_per_eV_per_atom_of_its_element": {"Sr 4d": 0.89, "Pd 4d": 0.14, "Zn 3d": 0.007}}, "structure": {"cell": {"a": 4.363, "c": 7.917}, "sites": [["Sr", "1a", 0, 0, 0], ["Pd", "1b", 0, 0, 0.5], ["Zn", "2h", 0.5, 0.5, 0.1593], ["Zn", "4i", 0, 0.5, 0.3313]], "relaxed_in": "r²SCAN", "starting_structure": "a calculated one from the Alexandria database"}, "ground_state": {"method": "r²SCAN", "program": "our DFT code", "energy_above_hull_meV_per_atom": 117, "magnetic_order": "none"}, "notes_on_the_results": {"notes": ["Within 1.5 eV of the Fermi level the density of states, per eV and atom and averaged over about 0.1 eV, is highest (0.48) at −0.35 eV. Within 1.5 eV of the Fermi level it is lowest (0.30) at the lower end of that range.", "The rest of the states lies in shells that aren't named, such as most elements' outer s, or in no orbital, as between the atoms. At the Fermi level it is so large that the named shells are a poor description. Most metals' empty p shells aren't projected on, so their neighbours' counts and shares take in part of that weight."]}, "run_times": {"this_property": ["Our DFT code, r²SCAN single point with density of states, 2 runs (8 atoms, 320 k-points, 2,025-point k-mesh for the density of states): 11 to 16 s each on 16 vCPUs.", "Of these, the runs added for the analysis of the shells (methods run: r²SCAN) used 4.3 vCPU-minutes.", "Of these, the runs added for the analysis of the Fermi level (methods run: r²SCAN) used 2.9 vCPU-minutes.", "A calculation may also rest on runs that weren't added for it."]}}